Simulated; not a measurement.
{"material": "amorphous SiO₂/largely crystalline HfO₂ with an oxide layer of 75% Zr and 25% La", "family": "dipole layers between amorphous silica and largely crystalline hafnia", "design": {"dopant": "La", "codopant": "Zr", "share": 75}, "added_cations_1e14_per_cm2": {"La": 1.81, "Zr": 5.44}, "method": "Learned potentials made this structure. NEP89 quenched the two films, and PET-MAD relaxed them, and then, with every mass set to 25 u, melted the middle of the stack at 5000 K, held it at 3200 K for 4.5 ps, cooled it to 1400 K in 9 ps and then to 100 K, and relaxed it. r²SCAN at 500 eV (PAW, Γ point, dipole correction) then relaxed it for up to 12 steps, towards 0.12 eV/Å. Atoms tagged 0 stayed where the potentials put them, and those tagged 2 moved as one body. The undoped stacks' and crystalline oxides' values were calculated beforehand in the DFT code, with the same PAW files. A threshold shift is the vacuum step of a blank, which is the same stack with a layer of HfO₂, less this stack's.", "check_against_measurements": "This method missed its check: for six elements, differences between mean shifts were 0.32 V off, where 0.25 was allowed and predicting no change gives 0.44. That supports a large change's direction, and not its size. The other quantities are unchecked. No measured shift was compared for Zr.", "limits": "There is no silicon channel, gate metal or fixed charge, and the layer was put at the interface by hand. The potentials have no explicit long-range electrostatics. PET-MAD's energies favour large dipoles more than r²SCAN's do, so it probably exaggerates differences between layers. The slab's free faces can set its gap. The melt's height is fixed by an assumed volume for each oxide, which the added thickness mostly repeats.", "note": "This is one small glass. Its step scatters from glass to glass by 0.6 to 1.2 V, depending on the layer, so only the mean of many is a prediction. A state's shares are as the DFT code divides it among the atoms, and another division would give other shares.", "zero_of_the_shifts": "The blank only adds HfO₂ to HfO₂, which should shift nothing, yet its vacuum step lies 0.26 ± 0.05 V from that of the stack with no layer, for an unknown cause. So the zero of these shifts is unsure by about that much, and those from the blank were mostly more negative than the measured ones. This layer's mean shift is negative from the blank and positive from the stack with no layer, so the calculation doesn't show which way it moves a threshold.", "threshold_shift_of_all_cells_V": {"mean": -0.254, "standard_error": 0.067, "cells": 128, "mean_from_the_stack_with_no_layer": 0.01}, "r2SCAN": {"vacuum_step_hafnia_less_silica_eV": -3.051, "slab_gap_eV": 3.158, "highest_filled_state_shares": {"Si": 0.04, "O": 0.96, "Hf": 0.0, "Zr": 0.01, "La": 0.0}, "lowest_empty_state_shares": {"Si": 0.0, "O": 0.41, "Hf": 0.59, "Zr": 0.0, "La": 0.0}, "threshold_shift_V": 1.077, "largest_force_left_eV_per_angstrom": 0.1, "dopants": {"La": {"effective_coordination_number": 5.5, "oxygen_bond_angstrom": 2.398, "share_of_its_oxygens_on_Si": 0.36, "share_of_its_oxygens_on_Hf": 0.64}, "Zr": {"effective_coordination_number": 5.04, "oxygen_bond_angstrom": 2.07, "share_of_its_oxygens_on_Si": 0.58, "share_of_its_oxygens_on_Hf": 0.45}}, "Si_O_Si_bridges": 38, "oxygens_on_one_Si": 20, "O_O_bonds": 0}, "structure_from_the_learned_potentials": {"cell_angstrom": [10.5, 10.5, 30.0], "elements": "Si Si O O O Si O Si Si O O Si O O Si O O O O O O Si O O Si Si Si Si O O O Si O O O O Si O Si O O O O O Si O O O Si O O Si O Si O O Si O O O Si O Si O O O O O Si O Si O O O O Hf O Hf O Hf O O Hf O Hf Hf O O Hf O O O Hf O Hf O Hf O O O Hf O Hf O Hf Hf O Hf O O O O O O O O O O O O Hf O O O O Hf Hf O O Hf O O O Hf Hf Hf O Hf O O Hf O O O O Zr O Zr O O Zr O O Zr Zr O La O La O O Zr O O O O O", "tags": "01101100010001111011011010111101100111011111110010010011101000001100010021211111222212222112121221111122111221211121212122121212122221222111221111111111111111111111111", "positions_angstrom": [[5.265, 9.789, 6.541], [7.471, 5.82, 9.556], [4.249, 8.773, 14.769], [4.364, 3.748, 6.946], [8.482, 5.264, 10.704], [2.842, 5.355, 13.845], [2.082, 4.79, 7.596], [4.171, 7.804, 8.554], [0.012, 1.104, 7.268], [3.914, 5.282, 15.022], [4.382, 6.175, 8.274], [0.307, 8.926, 6.276], [2.952, 1.602, 7.751], [1.713, 9.067, 17.136], [9.143, 9.348, 11.356], [7.726, 1.884, 12.657], [6.56, 6.965, 10.148], [5.263, 8.869, 7.918], [9.773, 3.051, 11.319], [9.32, 0.444, 11.068], [6.665, 4.502, 9.066], [3.749, 8.281, 13.274], [1.804, 2.931, 9.492], [0.81, 10.486, 6.379], [7.475, 1.077, 14.011], [8.231, 9.89, 6.513], [1.111, 7.831, 16.261], [5.696, 9.442, 15.159], [3.872, 2.261, 18.738], [3.254, 4.353, 12.659], [0.596, 0.721, 8.766], [7.016, 7.004, 16.399], [0.42, 2.09, 18.52], [3.448, 6.298, 5.905], [4.139, 8.991, 5.615], [10.206, 8.815, 12.504], [3.644, 0.272, 11.48], [7.564, 2.295, 10.153], [2.056, 1.378, 9.084], [3.096, 9.555, 12.502], [9.418, 8.402, 10.058], [0.838, 8.379, 14.755], [7.004, 8.334, 15.326], [5.117, 7.71, 12.69], [9.926, 4.539, 10.651], [4.874, 2.79, 14.015], [1.498, 8.148, 5.485], [10.365, 4.466, 9.072], [8.624, 1.891, 11.296], [6.758, 9.815, 5.854], [2.825, 8.132, 7.696], [6.222, 3.18, 9.935], [8.307, 6.558, 8.366], [2.994, 7.885, 6.088], [4.1, 8.12, 10.094], [2.701, 0.388, 10.166], [4.315, 3.075, 12.532], [8.932, 0.849, 6.905], [8.76, 0.135, 14.252], [9.318, 9.075, 5.587], [3.603, 5.219, 7.166], [0.397, 2.699, 7.157], [4.455, 2.186, 7.552], [5.073, 0.924, 6.715], [7.673, 9.081, 11.919], [0.38, 5.514, 11.541], [5.297, 2.321, 8.951], [10.45, 8.149, 7.694], [1.056, 3.74, 8.266], [2.682, 6.971, 13.294], [9.045, 8.014, 8.524], [8.076, 9.159, 7.946], [2.108, 5.717, 24.455], [0.391, 4.785, 18.748], [9.104, 5.717, 24.452], [0.571, 5.014, 16.427], [5.754, 1.901, 20.38], [3.871, 6.134, 20.425], [9.245, 6.874, 13.931], [7.388, 0.647, 20.42], [9.097, 2.908, 24.511], [2.103, 0.467, 24.461], [0.355, 1.759, 24.089], [0.359, 0.505, 22.506], [9.154, 3.47, 18.986], [9.11, 9.596, 22.992], [9.109, 0.468, 24.463], [0.354, 3.231, 22.703], [3.856, 7.007, 24.087], [5.385, 3.832, 16.992], [5.599, 9.953, 20.82], [5.606, 8.157, 24.514], [7.316, 5.982, 20.437], [5.601, 0.466, 24.448], [2.1, 8.649, 19.28], [7.364, 0.5, 22.505], [2.107, 4.344, 22.984], [9.153, 9.885, 20.85], [2.068, 4.639, 20.749], [9.429, 3.841, 16.837], [5.642, 3.432, 19.072], [7.576, 10.015, 18.824], [9.101, 4.342, 22.986], [7.342, 5.753, 22.505], [0.353, 6.08, 20.384], [3.881, 0.829, 20.377], [3.915, 4.772, 18.917], [5.599, 4.347, 22.988], [2.108, 2.909, 24.512], [9.179, 4.629, 20.776], [2.106, 8.159, 24.513], [0.372, 10.058, 18.96], [2.06, 9.919, 20.907], [9.058, 1.952, 20.374], [7.36, 8.477, 22.702], [7.769, 7.566, 17.736], [5.601, 5.715, 24.466], [5.689, 7.112, 20.285], [3.844, 0.498, 22.5], [10.278, 6.882, 16.515], [5.607, 9.588, 22.984], [5.598, 2.907, 24.512], [0.42, 7.536, 18.966], [3.857, 8.474, 22.695], [8.901, 7.194, 20.304], [3.851, 1.758, 24.081], [2.15, 3.412, 19.06], [3.853, 3.221, 22.687], [2.127, 7.182, 20.777], [7.355, 7.006, 24.089], [0.359, 8.477, 22.692], [0.36, 5.754, 22.5], [7.348, 3.227, 22.693], [0.33, 0.861, 20.471], [0.359, 7.011, 24.083], [2.108, 9.595, 22.986], [3.86, 5.75, 22.504], [0.625, 0.39, 17.08], [5.465, 6.93, 16.878], [3.555, 7.304, 18.691], [7.352, 1.761, 24.083], [9.111, 8.157, 24.515], [2.077, 1.945, 20.539], [7.401, 4.819, 18.808], [5.393, 3.426, 11.334], [3.893, 5.65, 16.972], [5.398, 10.223, 16.531], [0.379, 6.875, 12.961], [1.942, 1.213, 15.981], [7.454, 5.608, 15.786], [7.377, 3.691, 16.408], [5.613, 4.586, 20.834], [3.457, 1.732, 12.177], [9.256, 8.786, 14.655], [9.145, 8.682, 18.844], [9.634, 9.608, 16.616], [4.127, 1.83, 15.888], [2.164, 6.611, 16.49], [5.511, 8.828, 18.515], [1.255, 5.202, 14.392], [2.259, 4.039, 17.028], [5.863, 8.548, 11.088], [6.16, 0.071, 14.08], [5.17, 10.47, 11.14], [3.577, 10.08, 18.882], [7.428, 2.492, 18.239], [7.329, 2.162, 15.217]]}, "structure_after_r2SCAN": {"cell_angstrom": [10.5, 10.5, 30.0], "elements": "Si Si O O O Si O Si Si O O Si O O Si O O O O O O Si O O Si Si Si Si O O O Si O O O O Si O Si O O O O O Si O O O Si O O Si O Si O O Si O O O Si O Si O O O O O Si O Si O O O O Hf O Hf O Hf O O Hf O Hf Hf O O Hf O O O Hf O Hf O Hf O O O Hf O Hf O Hf Hf O Hf O O O O O O O O O O O O Hf O O O O Hf Hf O O Hf O O O Hf Hf Hf O Hf O O Hf O O O O Zr O Zr O O Zr O O Zr Zr O La O La O O Zr O O O O O", "tags": "01101100010001111011011010111101100111011111110010010011101000001100010021211111222212222112121221111122111221211121212122121212122221222111221111111111111111111111111", "positions_angstrom": [[5.265, 9.789, 6.541], [7.48, 5.814, 9.553], [4.432, 8.876, 14.746], [4.364, 3.748, 6.946], [8.497, 5.278, 10.704], [3.018, 5.484, 13.836], [2.082, 4.79, 7.596], [4.171, 7.804, 8.554], [0.012, 1.104, 7.268], [4.12, 5.44, 14.993], [4.382, 6.175, 8.274], [0.307, 8.926, 6.276], [2.952, 1.602, 7.751], [1.954, 9.31, 17.099], [9.184, 9.4, 11.326], [7.805, 2.008, 12.633], [6.583, 6.971, 10.153], [5.263, 8.869, 7.918], [9.832, 3.094, 11.308], [9.365, 0.495, 11.047], [6.665, 4.502, 9.066], [3.897, 8.396, 13.256], [1.804, 2.931, 9.49], [0.81, 10.486, 6.379], [7.598, 1.224, 13.999], [8.231, 9.89, 6.513], [1.368, 8.068, 16.219], [5.871, 9.568, 15.12], [4.138, 2.527, 18.757], [3.369, 4.452, 12.66], [0.596, 0.721, 8.766], [7.238, 7.199, 16.373], [0.681, 2.362, 18.543], [3.448, 6.298, 5.905], [4.139, 8.991, 5.615], [10.294, 8.911, 12.466], [3.701, 0.359, 11.474], [7.606, 2.301, 10.115], [2.056, 1.378, 9.084], [3.186, 9.652, 12.522], [9.431, 8.415, 10.056], [1.053, 8.582, 14.709], [7.207, 8.491, 15.268], [5.25, 7.833, 12.643], [9.952, 4.582, 10.648], [5.009, 2.902, 13.978], [1.498, 8.148, 5.485], [10.365, 4.466, 9.072], [8.678, 1.947, 11.261], [6.758, 9.815, 5.854], [2.825, 8.132, 7.696], [6.252, 3.171, 9.908], [8.307, 6.558, 8.366], [2.994, 7.885, 6.088], [4.114, 8.138, 10.098], [2.716, 0.431, 10.193], [4.402, 3.15, 12.509], [8.932, 0.849, 6.905], [8.885, 0.282, 14.23], [9.318, 9.075, 5.587], [3.603, 5.219, 7.166], [0.397, 2.699, 7.157], [4.455, 2.186, 7.552], [5.073, 0.924, 6.715], [7.725, 9.143, 11.915], [0.402, 5.575, 11.54], [5.297, 2.321, 8.951], [10.45, 8.149, 7.694], [1.056, 3.74, 8.266], [2.837, 7.08, 13.27], [9.045, 8.014, 8.524], [8.076, 9.159, 7.946], [2.385, 6.028, 24.451], [0.639, 5.054, 18.753], [9.381, 6.028, 24.448], [0.804, 5.252, 16.432], [6.045, 2.164, 20.356], [4.132, 6.409, 20.402], [9.47, 7.004, 13.974], [7.67, 0.9, 20.41], [9.374, 3.218, 24.507], [2.38, 0.777, 24.457], [0.632, 2.069, 24.085], [0.636, 0.816, 22.502], [9.412, 3.735, 18.984], [9.388, 9.907, 22.988], [9.386, 0.779, 24.459], [0.631, 3.542, 22.699], [4.133, 7.317, 24.084], [5.65, 4.063, 16.985], [5.875, 10.228, 20.819], [5.883, 8.467, 24.511], [7.589, 6.245, 20.43], [5.878, 0.777, 24.444], [2.369, 8.918, 19.265], [7.641, 0.81, 22.501], [2.384, 4.655, 22.98], [9.44, 10.178, 20.86], [2.342, 4.929, 20.745], [9.675, 4.066, 16.83], [5.911, 3.702, 19.07], [7.859, 10.25, 18.823], [9.378, 4.653, 22.982], [7.619, 6.064, 22.501], [0.615, 6.365, 20.371], [4.155, 1.099, 20.362], [4.187, 5.032, 18.91], [5.876, 4.657, 22.984], [2.385, 3.22, 24.508], [9.443, 4.917, 20.784], [2.383, 8.47, 24.51], [0.632, 10.318, 18.932], [2.319, 10.2, 20.897], [9.312, 2.228, 20.366], [7.638, 8.788, 22.699], [8.009, 7.804, 17.682], [5.878, 6.025, 24.462], [5.958, 7.368, 20.268], [4.121, 0.808, 22.496], [10.536, 7.136, 16.539], [5.884, 9.899, 22.98], [5.876, 3.218, 24.508], [0.696, 7.798, 18.964], [4.134, 8.784, 22.691], [9.153, 7.468, 20.246], [4.128, 2.068, 24.077], [2.411, 3.673, 19.069], [4.13, 3.532, 22.683], [2.396, 7.471, 20.782], [7.632, 7.317, 24.086], [0.636, 8.788, 22.689], [0.638, 6.065, 22.496], [7.626, 3.538, 22.689], [0.593, 1.123, 20.449], [0.636, 7.321, 24.079], [2.385, 9.906, 22.982], [4.137, 6.061, 22.5], [0.856, 0.627, 17.054], [5.699, 7.132, 16.876], [3.806, 7.564, 18.685], [7.629, 2.071, 24.08], [9.388, 8.467, 24.511], [2.345, 2.22, 20.546], [7.665, 5.067, 18.814], [5.466, 3.471, 11.313], [4.126, 5.856, 16.932], [5.606, 10.345, 16.501], [0.53, 6.985, 12.896], [2.205, 1.457, 16.028], [7.693, 5.801, 15.782], [7.628, 3.878, 16.374], [5.885, 4.856, 20.835], [3.53, 1.817, 12.18], [9.478, 8.955, 14.599], [9.414, 8.915, 18.738], [9.874, 9.828, 16.587], [4.407, 2.013, 15.898], [2.421, 6.852, 16.452], [5.782, 9.062, 18.509], [1.448, 5.341, 14.415], [2.502, 4.297, 17.048], [5.925, 8.622, 10.989], [6.283, 0.226, 14.06], [5.218, 10.542, 11.099], [3.853, 10.342, 18.881], [7.695, 2.744, 18.22], [7.474, 2.314, 15.215]]}, "run_times": ["melt and quench of 2 cells with the learned potential PET-MAD, 64 runs (167 atoms): 2,457 to 5,868 s each on 4 vCPUs (AMD EPYC, Intel Xeon).", "r²SCAN relaxation, 128 runs (167 atoms): 83 to 925 s each on 16 vCPUs (AMD EPYC, Intel Xeon).", "HSE06 single point, 4 runs (167 atoms): 431 to 597 s each on 16 vCPUs (AMD EPYC)."]}